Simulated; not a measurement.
{"film": "amorphous ZrSiO₄", "guest": "In", "method": "Plane-wave PAW DFT in our DFT code, at Γ, in fixed periodic cells with one added atom of the guest. Many starts were proposed by a learned potential, and r²SCAN found every structure here, with a cutoff of 330 eV, coarse grids and a held total spin. Energies are single points at those structures, with a free spin and the program's search for lower electronic states, in r²SCAN, r²SCAN+rVV10 and PBEsol at 570 eV, and in HSE06 and DD-PBE0 at 510 eV. (The cutoffs are smooth, and the program's warnings quote their upper ends, 10% higher.) Another method may prefer another site, spin or path than r²SCAN's. DD-PBE0 is PBE0 with 1/ε∞ of exact exchange, here 0.3. A full shell with a wide gap was tested for a magnetic state only in r²SCAN. There is no spin–orbit coupling, and no thermal or zero-point term. A cell's highest filled and lowest empty Kohn–Sham levels are given where they lie at the guest, shifted for its images, which can put them outside the gap.", "cells": "The film is modelled by 6 periodic cells, with no surface, which were chosen from 8 for a low energy, a wide gap and few dangling bonds. First the learned potential PET-MAD-S 1.6 quenched them from the melt at a median rate of about 70 K/ps, with springs to keep hot anions from pairing. r²SCAN, in an earlier build of our DFT code, then aged each by keeping whichever of over 100 local disturbances lowered it, and r²SCAN+rVV10 relaxed it to zero stress. This record uses 2 of them.", "check_against_measurements": "We found no measured energy of solution or charge level to check these against. Ten ions' bonds in silica, two silicate glasses and As₂Se₃ were a mean of 3.7% from those in X-ray absorption, and mostly too long, which missed our mark of 3%. The measured ions have compensating charges nearby, which these lack, and six are in a glass of another composition.", "known_errors": "Cells scatter by a median 0.14 eV, and in 10 trials another seed's first search moved the stablest energy by a mean of 0.15 eV (each about 6% of a typical one), and at worst by 0.65 eV. In cells four times as large, 9 energies at charge +1 moved by a mean of 0.02 eV (about 1%), 16 at +2 by 0.10 eV (2%), and 10 at higher charges by 0.25 eV (5%), and at worst by 0.53 eV. About a tenth of charged sites have a potential that is centred away from the guest, and can be further off. VASP's r²SCAN, at the same structures, differed from 21 energies of solution by a mean of 0.04 eV (1.5%). A search twice as hard found a site over 0.1 eV lower for 16 of 81 charges, and ended that much higher for 3. Real films have rarer and deeper sites, and other defects, than a few small cells do, and their density may differ.", "film_alone": {"atoms_in_a_cell": {"O": 72, "Si": 18, "Zr": 18}, "density_g_per_cm3": 3.84, "r²SCAN_permittivity_at_Γ_as_a_median_of_three_cells": {"static": 10.43, "optical": 3.29}, "gap_at_Γ_eV": {"r²SCAN": 4.34, "r²SCAN+rVV10": 4.32, "PBEsol": 3.81, "HSE06": 5.51, "DD-PBE0": 6.78}}, "definitions": "An energy of solution is that of moving one atom from its own crystal (tetragonal In, relaxed in each semilocal method on a dense mesh), or from the vacuum, to the lowest site found in a cell. Any electrons go to or from the middle of that method's gap. A real contact sets another Fermi level, and each eV higher adds the charge × 1 eV, so a negative energy needn't mean that the metal dissolves. A charge is the whole cell's, and needn't be the guest's oxidation state. Its images are corrected by Kumagai and Oba's scheme. Charges from 0 to +3 were tried. A learned potential relaxed over 100 starts in a cell, in its voids and its bonds, and at each charge r²SCAN relaxed the lowest few and some others. In cell 1 r²SCAN also started from low sites found there for Ta, Mo and Na. In cell 2 r²SCAN also started from low sites found there for Ag, La and Na. The guest replaces no atom, so a slow reaction with the film could end lower. A charge has values only if r²SCAN leaves no loose electron, hole or spin in the film in at least half of the cells, though the film's own bonds may take up or give a pair of electrons. A level under 0 or over the gap lies in a band. Two of the film's atoms count as bonded up to 0.33 Å over their covalent radii's sum, unless both are Si, Ge, B or P and they share two or more N, O or C neighbours. A bond is listed as broken or made only if their distance also changes by over 0.5 Å, and a metal's contacts with metals, Si or Ge aren't listed.", "stablest_charge_at_mid-gap": {"r²SCAN": "+1", "r²SCAN+rVV10": "+1", "PBEsol": "+1", "HSE06": "+3", "DD-PBE0": "+3"}, "its_mean_energy_of_solution_eV": {"from_its_crystal": {"r²SCAN": -0.58, "r²SCAN+rVV10": -0.77, "PBEsol": -0.41}, "from_the_free_atom": {"r²SCAN": -2.98, "r²SCAN+rVV10": -3.42, "PBEsol": -3.13, "HSE06": -2.95, "DD-PBE0": -3.18}}, "references'_moments_μB": {"the_free_atom": 1.0}, "mean_charge_levels_over_the_valence_edge_eV": {"r²SCAN": {"+3/+1": 2.12}, "r²SCAN+rVV10": {"+3/+1": 2.12}, "PBEsol": {"+3/+1": 1.73}, "HSE06": {"+3/+1": 2.84}, "DD-PBE0": {"+3/+1": 3.55}}, "methods_agree_on": {"the_stablest_charge": false, "the_sign_from_its_crystal": true, "the_sign_from_the_free_atom": true}, "by_charge": {"+1": {"mean_from_its_crystal_eV": {"r²SCAN": -0.58, "r²SCAN+rVV10": -0.77, "PBEsol": -0.41}, "mean_from_the_free_atom_eV": {"r²SCAN": -2.98, "r²SCAN+rVV10": -3.42, "PBEsol": -3.13, "HSE06": -2.79, "DD-PBE0": -2.86}, "r²SCAN_lowest_sites": {"cell 1": {"charge_correction_in_that_eV": 0.15, "film's_bonds_changed": {"broken": {"Zr–O": 1}, "made": {"Zr–O": 2}}, "neighbours_Å": "O 2.52, O 2.57", "guest's_Bader_charge_e": 0.89, "cell's_moment_μB": 0, "highest_filled_level": {"over_the_film's_valence_edge_eV": 0.94, "share_on_the_guest": 0.51}}, "cell 2": {"from_its_crystal_eV": -0.83, "charge_correction_in_that_eV": 0.16, "film's_bonds_changed": "none", "neighbours_Å": "O 2.41, O 2.56", "guest's_Bader_charge_e": 0.87, "cell's_moment_μB": 0, "highest_filled_level": {"over_the_film's_valence_edge_eV": 0.74, "share_on_the_guest": 0.58}, "atoms_within_3.6_Å_of_the_guest_xyz": "O -0.32 2.11 1.12; O -1.12 0.40 -2.27; O -2.23 0.12 1.64; O 1.29 1.46 -2.14; O 2.52 1.92 0.59; Si -0.03 1.37 -3.00; O 2.24 -2.59 0.38; O 0.02 0.84 3.37; O 1.58 -1.53 2.85"}}}, "+3": {"mean_from_its_crystal_eV": {"r²SCAN": -0.49, "r²SCAN+rVV10": -0.68, "PBEsol": -0.06}, "mean_from_the_free_atom_eV": {"r²SCAN": -2.88, "r²SCAN+rVV10": -3.33, "PBEsol": -2.79, "HSE06": -2.95, "DD-PBE0": -3.18}, "r²SCAN_lowest_sites": {"cell 1": {"charge_correction_in_that_eV": 0.8, "film's_bonds_changed": {"broken": {"Zr–O": 11}, "made": {"Zr–O": 11, "Si–O": 1}}, "guest's_Bader_charge_e": 2.03, "cell's_moment_μB": 0, "atoms_within_3.6_Å_of_the_guest_xyz": "O -0.97 0.05 1.74; O 1.88 0.13 0.84; O 0.44 -2.01 -0.40; O 0.16 0.90 -2.02; O -1.76 1.57 -0.53; Si -0.66 2.29 -1.56; Si -0.97 -2.56 -0.91; O -2.10 -2.14 0.15; O 0.40 3.07 -0.63; O -1.46 -1.71 -2.26; Si 2.33 -0.99 2.00; Si -1.47 0.61 3.12; O 2.40 -0.88 -2.50"}, "cell 2": {"from_its_crystal_eV": 0.15, "charge_correction_in_that_eV": 1.2, "film's_bonds_changed": {"broken": {"Zr–O": 3}, "made": {"Zr–O": 2}}, "guest's_Bader_charge_e": 2.07, "cell's_moment_μB": 0, "lowest_empty_level": {"over_the_film's_valence_edge_eV": 3.08, "share_on_the_guest": 0.3}}}}}, "charges_with_no_value": {"0": "In r²SCAN an electron lies in the film, away from the guest, in most or all of the cells."}, "run_times": ["the guest's starting places, by geometry alone, 2 runs: 6 s each on 4 vCPUs (AMD EPYC 9755).", "relaxations with a learned potential, and not DFT, 16 runs (109 atoms): 7 to 28 s each on one shared H100.", "relaxations at each charge, in r²SCAN at the searches' cutoff, in our DFT code, 2 runs (109 atoms): 73 to 93 s each on one H100.", "relaxations at each charge, in r²SCAN at the searches' cutoff, in our DFT code, 6 runs (109 atoms): 145 to 801 s each on 4 vCPUs (AMD EPYC 9755).", "relaxations of the film with the guest taken out, in r²SCAN at the searches' cutoff, in our DFT code, 3 runs (108 atoms): 236 to 317 s each on 4 vCPUs (AMD EPYC 9755).", "single points in r²SCAN, with the search for lower states, in our DFT code (108 atoms): 103 s on 8 vCPUs (AMD EPYC 9755).", "single points in r²SCAN, then r²SCAN+rVV10, then PBEsol, with the search for lower states, in our DFT code, 8 runs (108 to 109 atoms): 109 to 376 s each on 8 vCPUs (AMD EPYC, AMD EPYC 9755).", "single points in HSE06, then DD-PBE0, with the search for lower states, in our DFT code, 2 runs (108 atoms): 16 to 18 s each on one H200.", "single points in HSE06, then DD-PBE0, with the search for lower states, in our DFT code, 6 runs (109 atoms): 16 to 39 s each on one H100.", "the free atom in r²SCAN, in our DFT code (1 atoms): 252 s on 8 vCPUs (AMD EPYC).", "the free atom in r²SCAN+rVV10, in our DFT code (1 atoms): 210 s on 8 vCPUs (AMD EPYC).", "the free atom in PBEsol, in our DFT code (1 atoms): 164 s on 8 vCPUs (AMD EPYC).", "the free atom in HSE06, in our DFT code (1 atoms): 143 s on 8 vCPUs (AMD EPYC).", "the free atom in DD-PBE0, in our DFT code (1 atoms): 155 s on 8 vCPUs (AMD EPYC).", "the guest's own crystal, relaxed in r²SCAN, in our DFT code (1 atoms): 46 s on 8 vCPUs (AMD EPYC).", "the guest's own crystal, relaxed in r²SCAN+rVV10, in our DFT code (1 atoms): 32 s on 8 vCPUs (AMD EPYC).", "the guest's own crystal, relaxed in PBEsol, in our DFT code (1 atoms): 26 s on 8 vCPUs (AMD EPYC)."]}